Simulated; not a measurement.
{"formula": "La3Mg4Ni4", "space_group": "Immm", "property": "Bader charges", "method": {"name": "r²SCAN, with Bader's analysis of the density", "program": "our DFT code", "known_error": "In our tests on over 100 crystals, our DFT code's and VASP's mean charges of an element differed by 0.01 e in the median, and by about 0.3 e at most, in perchlorates, where our DFT code's match a calculation with all the electrons."}, "notes": ["Sites are numbered by element in the order of the structure's list, and are given only where an element's atoms differ by 0.05 e or more.", "A Bader charge is not an oxidation state: in a salt it's usually smaller, and in an alloy it also counts how the atoms share the space.", "Our own script averages the atoms' charges, and gives any maximum of the density on a bond between two like atoms of a non-metal or metalloid to those atoms.", "Electrons between the atoms, as in an electride, count as an atom's unless the density has a maximum there."], "values": {"mean_charges_e": {"La": 1.15, "Mg": 1.33, "Ni": -2.2}, "charges_of_unlike_sites_e": {"La1": 1.23, "La2": 1.1, "Ni1": -1.75, "Ni2": -2.64}, "mean_basin_volumes_Å3": {"La": 24.1, "Mg": 8.3, "Ni": 31.4}}, "structure": {"cell": {"a": 3.793, "b": 8.156, "c": 14.947}, "sites": [["La", "2a", 0, 0, 0], ["La", "4j", 0.5, 0, 0.3876], ["Mg", "8l", 0, 0.315, 0.3226], ["Ni", "4h", 0, 0.2224, 0.5], ["Ni", "4i", 0, 0, 0.2462]], "relaxed_in": "r²SCAN", "starting_structure": "a calculated one from the Alexandria database"}, "ground_state": {"method": "r²SCAN", "program": "our DFT code", "energy_above_hull_meV_per_atom": 53, "magnetic_order": "none"}, "run_times": {"this_property": ["Our DFT code, r²SCAN single point with Bader charges (11 atoms, 400 k-points): 59 s on 4 vCPUs (AMD EPYC)."]}}